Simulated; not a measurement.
{"formula": "Ti2FeNi", "space_group": "Fm-3m", "property": "magnetic ground state among collinear orders", "method": {"name": "r²SCAN", "program": "dft", "known_error": "On metals of V to Ni other than oxides and halides in our tests, it told rightly whether a magnet has a net moment or is an antiferromagnet in 82 of 96, made strong magnets' net moments 14% too large on average, and gave moments to 13 of 22 that have no magnetic order. Its competing phases and elements may have used any of our builds. Put on one zero, their energies agreed within 0.13 meV per atom in nine of ten, but about one magnetic run in fifty ended in another state."}, "notes": ["The moments are spins alone, and a site's is that within a sphere whose radius is about 0.4 of its atom's shortest bond.", "Moments that are too large can reverse the polarisation's sign, as they do in iron.", "r²SCAN puts the magnetic metals Cr, Fe and Co too low in energy beside many of their compounds, so one that has been made can seem unstable, most of all where that element is among its competing phases.", "In our tests r²SCAN made most magnetic metals' net moments too large, a few by over half. A weak moment can be several times too large, and even a large one may not be real."], "caution": "Some of these results are doubtful; see the notes after them.", "structure": {"cell": {"a": 5.977}, "sites": [["Ti", "8c", 0.25, 0.25, 0.25], ["Fe", "4a", 0, 0, 0], ["Ni", "4b", 0.5, 0.5, 0.5]], "relaxed_in": "r²SCAN", "starting_structure": "a calculated one from the Alexandria database"}, "values": {"magnetic_order": "ferromagnetic", "kind_of_order_is_decided_in_this_method": true, "net_moment_μB_per_formula_unit": 1.07, "magnetisation_T": 0.23, "site_moments_μB": {"Ti": -0.33, "Fe": 1.59, "Ni": 0.52}, "spin_polarisation_at_fermi_level_percent": -22, "list_of_orders": [{"order": "parallel spins", "energy_meV_per_magnetic_atom": 0}, {"order": "parallel spins on Fe with Ti opposed (no moment on Ni)", "energy_meV_per_magnetic_atom": 3.4}, {"order": "spins opposed in 1/6 of the Fe–Ni pairs at 2.99 Å and 1/3 of the Fe–Fe pairs at 4.23 Å", "energy_meV_per_magnetic_atom": 13.5}]}, "ground_state": {"method": "r²SCAN", "program": "dft", "energy_above_hull_meV_per_atom": 49}, "notes_on_the_results": {"notes": ["By their coarse meshes of k-points, the list's energies can be several meV off.", "The polarisation is averaged over about 0.1 eV, and is negative since it favours the minority spin.", "The opposed moments on Ti are too small to count in the order's name, and over 0.5 μB they would make it ferrimagnetic.", "This is the lowest state found from ten collinear starts. The list's distances and energies, per Fe or Ni atom, are from rougher runs with fewer k-points, on the structure relaxed from parallel spins. With the two compared states relaxed and with the full k-points, the best other state lies 9.9 meV per Fe or Ni atom higher. The best other state turns over less often than the simplest orders do, as with two layers up and two down, or unevenly, as with one spin in four. Against parallel spins, the lowest of the simplest lies at +28 meV per Fe or Ni atom with the full k-points. The list leaves out further states, from +30 up."]}}